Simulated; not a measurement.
{"series": "Molecular crystals with Si bonded to Cl, O, and no metal", "what_changes": "the molecule", "about": "These values are gathered from the members' own records, and the series may have further members that aren't given here. A pair of members is compared in the methods that have both. The methods disagree on it if two put it in opposite orders, each by more than any stated margin, and it's otherwise too close to tell if one is within that margin. Signs are counted likewise. A percentage is null where the mean size is within the margin. Agreement between methods doesn't show that they're right.", "quantities": [{"quantity": "the static energy of sublimation, in kJ/mol", "methods_and_checks": ["Plane-wave PAW DFT in VASP 6.6.1, at 520 eV, without spin–orbit coupling. rev-vdW-DF2 relaxed the crystal, with its cell and in its starting symmetry unless a mode at Γ proved clearly unstable, and the free molecule. r²SCAN-D4, r²SCAN+rVV10 and, in all but the dearest crystals, PBE0-D4 are single points on those structures. The compound is taken to stay this crystal and to evaporate whole: melting, other crystal forms, the loss of a ligand and decomposition weren't calculated, so a value doesn't show that it can be sublimed. In a check against measurements, rev-vdW-DF2 met our marks for enthalpies and temperatures, but missed our mark for changes between like compounds. They're mostly halides, carbonyls, cyclopentadienyls and β-diketonates, with no amide or alkoxide. Some vibrations, single points and gases' shapes were redone after its first scores. On 69 measured crystals the enthalpy's mean error was 13% in rev-vdW-DF2, 13% in r²SCAN-D4, 19% in r²SCAN+rVV10 and 11% in PBE0-D4, with biases of +8%, +3%, +17% and +3%. Part of that is the measurements', as two of one compound differ by 13% on average, in the 39 that have several. In rev-vdW-DF2 the change between 92 like pairs was off by 14 kJ/mol (81% of its mean size), with the right sign in 40 of the 53 changes of 10 kJ/mol or more. On 29, the kelvins at which a measured pressure is reached were off by 8%, 12%, 8% and 12%, in that order of methods, and the pressures by a mean 1.0, 1.6, 1.0 and 1.7 powers of ten. For the 16 metal-organics, hypothetical packings included, log10 of the calculated pressure over the measured one averaged +1.2, +1.9, +0.1 and +2.4, and 9 M(acac)3's entropies of sublimation were 12 to 20% too high, which r²SCAN+rVV10's high enthalpies offset. Hypothetical packings were off by 24% in 25 enthalpies and 15% in 6 temperatures, in rev-vdW-DF2. The worst temperature, ZrBr4's, was off by -44%."], "members": [{"member": "C2H6Cl3NOSi (CN(C)O[Si](Cl)(Cl)Cl) in P2_1/c, COD 7027775", "rev-vdW-DF2": 68.0, "r²SCAN-D4": 60.0, "r²SCAN+rVV10": 67.7, "PBE0-D4": 62.5}, {"member": "Si3O3Cl6 (Cl[Si]1(Cl)O[Si](Cl)(Cl)O[Si](Cl)(Cl)O1) in P-1, COD 7028092", "note": "A second DFT program, our DFT code, repeated 44 early crystals' static energies on the same structures. It differed by a mean 1.5% in r²SCAN+rVV10, but was always lower in rev-vdW-DF2: by 4 to 7% for compounds with carbon, and by up to 18% for halides.", "rev-vdW-DF2": 84.0, "r²SCAN-D4": 76.2, "r²SCAN+rVV10": 82.6, "PBE0-D4": 92.3}, {"member": "Si3O2Cl8 (Cl[Si](Cl)(Cl)O[Si](Cl)(Cl)O[Si](Cl)(Cl)Cl) in Pnma, COD 8100734", "note": "Free Si3O2Cl8 has 1 mode under 15 cm⁻¹ in size. Unless it's only a group's turning, such a mode swings too far in the harmonic model, and each may overstate the pressure two to four times. A second DFT program, our DFT code, repeated 44 early crystals' static energies on the same structures. It differed by a mean 1.5% in r²SCAN+rVV10, but was always lower in rev-vdW-DF2: by 4 to 7% for compounds with carbon, and by up to 18% for halides.", "rev-vdW-DF2": 95.0, "r²SCAN-D4": 86.0, "r²SCAN+rVV10": 92.7, "PBE0-D4": 102.8}, {"member": "Si4O4Cl8 (Cl[Si]1(Cl)O[Si](Cl)(Cl)O[Si](Cl)(Cl)O[Si](Cl)(Cl)O1) in P-1, COD 7028093", "note": "Free Si4O4Cl8 has 2 modes under 15 cm⁻¹ in size. Unless it's only a group's turning, such a mode swings too far in the harmonic model, and each may overstate the pressure two to four times. A second DFT program, our DFT code, repeated 44 early crystals' static energies on the same structures. It differed by a mean 1.5% in r²SCAN+rVV10, but was always lower in rev-vdW-DF2: by 4 to 7% for compounds with carbon, and by up to 18% for halides.", "rev-vdW-DF2": 110.1, "r²SCAN-D4": 104.9, "r²SCAN+rVV10": 112.2, "PBE0-D4": 125.1}, {"member": "Si6O7Cl10 (Cl[Si]1(Cl)O[Si](Cl)(Cl)O[Si]2(Cl)O[Si](Cl)(Cl)O[Si](Cl)(Cl)O[Si](Cl)(O1)O2) in P2_1/m, COD 8100735", "note": "A second DFT program, our DFT code, repeated 44 early crystals' static energies on the same structures. It differed by a mean 1.5% in r²SCAN+rVV10, but was always lower in rev-vdW-DF2: by 4 to 7% for compounds with carbon, and by up to 18% for halides.", "rev-vdW-DF2": 143.5, "r²SCAN-D4": 138.5, "r²SCAN+rVV10": 148.5, "PBE0-D4": 165.3}], "agreement": {"margin": 2.0, "all methods": {"on_each_member's_sign": {"agree": 5, "disagree": 0}, "on_each_pair's_order": {"agree": 10, "disagree": 0}}, "r²SCAN-D4 against rev-vdW-DF2": {"on_each_member's_sign": {"agree": 5, "disagree": 0}, "on_each_pair's_order": {"agree": 10, "disagree": 0}, "mean_difference": -7.0, "mean_absolute_difference_as_percent_of_the_mean_size": 7.0, "mean_absolute_difference_in_changes_between_members_as_percent_of_their_mean_size": 6.1}, "r²SCAN+rVV10 against rev-vdW-DF2": {"on_each_member's_sign": {"agree": 5, "disagree": 0}, "on_each_pair's_order": {"agree": 10, "disagree": 0}, "mean_difference": 0.62, "mean_absolute_difference_as_percent_of_the_mean_size": 2.2, "mean_absolute_difference_in_changes_between_members_as_percent_of_their_mean_size": 10.2}, "PBE0-D4 against rev-vdW-DF2": {"on_each_member's_sign": {"agree": 5, "disagree": 0}, "on_each_pair's_order": {"agree": 10, "disagree": 0}, "mean_difference": 9.48, "mean_absolute_difference_as_percent_of_the_mean_size": 11.7, "mean_absolute_difference_in_changes_between_members_as_percent_of_their_mean_size": 34.9}}}, {"quantity": "the temperature at which the crystal's vapour pressure is 133 Pa, in K", "methods_and_checks": ["Plane-wave PAW DFT in VASP 6.6.1, at 520 eV, without spin–orbit coupling. rev-vdW-DF2 relaxed the crystal, with its cell and in its starting symmetry unless a mode at Γ proved clearly unstable, and the free molecule. r²SCAN-D4, r²SCAN+rVV10 and, in all but the dearest crystals, PBE0-D4 are single points on those structures. The compound is taken to stay this crystal and to evaporate whole: melting, other crystal forms, the loss of a ligand and decomposition weren't calculated, so a value doesn't show that it can be sublimed. Every method shares rev-vdW-DF2's harmonic vibrations. The crystal has no thermal expansion or disorder, which overstates the entropy of sublimation and the pressure. The gas is ideal, with one conformer and any mirror image. Above its melting point the real pressure is the liquid's, which is lower. In a check against measurements, rev-vdW-DF2 met our marks for enthalpies and temperatures, but missed our mark for changes between like compounds. They're mostly halides, carbonyls, cyclopentadienyls and β-diketonates, with no amide or alkoxide. Some vibrations, single points and gases' shapes were redone after its first scores. On 69 measured crystals the enthalpy's mean error was 13% in rev-vdW-DF2, 13% in r²SCAN-D4, 19% in r²SCAN+rVV10 and 11% in PBE0-D4, with biases of +8%, +3%, +17% and +3%. Part of that is the measurements', as two of one compound differ by 13% on average, in the 39 that have several. In rev-vdW-DF2 the change between 92 like pairs was off by 14 kJ/mol (81% of its mean size), with the right sign in 40 of the 53 changes of 10 kJ/mol or more. On 29, the kelvins at which a measured pressure is reached were off by 8%, 12%, 8% and 12%, in that order of methods, and the pressures by a mean 1.0, 1.6, 1.0 and 1.7 powers of ten. For the 16 metal-organics, hypothetical packings included, log10 of the calculated pressure over the measured one averaged +1.2, +1.9, +0.1 and +2.4, and 9 M(acac)3's entropies of sublimation were 12 to 20% too high, which r²SCAN+rVV10's high enthalpies offset. Hypothetical packings were off by 24% in 25 enthalpies and 15% in 6 temperatures, in rev-vdW-DF2. The worst temperature, ZrBr4's, was off by -44%."], "members": [{"member": "Si3O3Cl6 (Cl[Si]1(Cl)O[Si](Cl)(Cl)O[Si](Cl)(Cl)O1) in P-1, COD 7028092", "note": "A second DFT program, our DFT code, repeated 44 early crystals' static energies on the same structures. It differed by a mean 1.5% in r²SCAN+rVV10, but was always lower in rev-vdW-DF2: by 4 to 7% for compounds with carbon, and by up to 18% for halides.", "rev-vdW-DF2": 308.0, "r²SCAN-D4": 277.0, "r²SCAN+rVV10": 302.0, "PBE0-D4": 340.0}, {"member": "Si3O2Cl8 (Cl[Si](Cl)(Cl)O[Si](Cl)(Cl)O[Si](Cl)(Cl)Cl) in Pnma, COD 8100734", "note": "Free Si3O2Cl8 has 1 mode under 15 cm⁻¹ in size. Unless it's only a group's turning, such a mode swings too far in the harmonic model, and each may overstate the pressure two to four times. A second DFT program, our DFT code, repeated 44 early crystals' static energies on the same structures. It differed by a mean 1.5% in r²SCAN+rVV10, but was always lower in rev-vdW-DF2: by 4 to 7% for compounds with carbon, and by up to 18% for halides.", "rev-vdW-DF2": 328.0, "r²SCAN-D4": 295.0, "r²SCAN+rVV10": 320.0, "PBE0-D4": 357.0}, {"member": "Si4O4Cl8 (Cl[Si]1(Cl)O[Si](Cl)(Cl)O[Si](Cl)(Cl)O[Si](Cl)(Cl)O1) in P-1, COD 7028093", "note": "Free Si4O4Cl8 has 2 modes under 15 cm⁻¹ in size. Unless it's only a group's turning, such a mode swings too far in the harmonic model, and each may overstate the pressure two to four times. A second DFT program, our DFT code, repeated 44 early crystals' static energies on the same structures. It differed by a mean 1.5% in r²SCAN+rVV10, but was always lower in rev-vdW-DF2: by 4 to 7% for compounds with carbon, and by up to 18% for halides.", "rev-vdW-DF2": 347.0, "r²SCAN-D4": 330.0, "r²SCAN+rVV10": 354.0, "PBE0-D4": 397.0}], "agreement": {"margin": 5.0, "all methods": {"on_each_member's_sign": {"agree": 3, "disagree": 0}, "on_each_pair's_order": {"agree": 3, "disagree": 0}}, "r²SCAN-D4 against rev-vdW-DF2": {"on_each_member's_sign": {"agree": 3, "disagree": 0}, "on_each_pair's_order": {"agree": 3, "disagree": 0}, "mean_difference": -27.0, "mean_absolute_difference_as_percent_of_the_mean_size": 8.2, "mean_absolute_difference_in_changes_between_members_as_percent_of_their_mean_size": 41.0}, "r²SCAN+rVV10 against rev-vdW-DF2": {"on_each_member's_sign": {"agree": 3, "disagree": 0}, "on_each_pair's_order": {"agree": 3, "disagree": 0}, "mean_difference": -2.33, "mean_absolute_difference_as_percent_of_the_mean_size": 2.1, "mean_absolute_difference_in_changes_between_members_as_percent_of_their_mean_size": 38.5}, "PBE0-D4 against rev-vdW-DF2": {"on_each_member's_sign": {"agree": 3, "disagree": 0}, "on_each_pair's_order": {"agree": 3, "disagree": 0}, "mean_difference": 37.0, "mean_absolute_difference_as_percent_of_the_mean_size": 11.3, "mean_absolute_difference_in_changes_between_members_as_percent_of_their_mean_size": 53.8}}}]}